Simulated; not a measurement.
{"formula": "NaMo2(PO4)3", "space_group": "C2", "property": "lattice thermal conductivity", "of": {"temperature_K": 600}, "method": {"name": "the phonons' Boltzmann equation with three-phonon, four-phonon and isotope scattering but none by spins, and wave-like tunnelling between branches, on forces from r²SCAN+U", "program": "The DFT code, phono3py 4.13 and FourPhonon 1.3, with our own scripts for the force constants", "known_error": "Our test against measurement left out runs that failed such a check."}, "notes": ["The forces are those of the antiferromagnetic state that was calculated, at 0 K. Heat that the spins carry is left out, and so is their scattering of phonons. That scattering would lower the lattice's part, above all where the spins are disordered. In our test at 300 K, MnF₂, MnO and MnTe, and NiO and Fe₂O₃ with a U, came out at 0.7 to 1.4 times their measured conductivities, but Cr₂O₃ at 3.4 times.", "An element's sites are numbered in the order in which the structure lists them.", "Wavevectors q are in the reciprocal axes of the conventional cell.", "The remaining notes are on the crystal's structure and ground state.", "The gap in r²SCAN+U may be too narrow, but a U on Mo or W can also open a gap in a crystal that is really a metal.", "r²SCAN+U can choose the wrong magnetic order, or give one to a crystal that really has none.", "With a U, an order of the d orbitals can distort a crystal far more than it really does."], "caution": "Some of these results are doubtful; see the notes after them.", "structure": {"cell": {"a": 15.146, "b": 8.654, "c": 8.919, "beta": 124.48}, "sites": [["Na", "4c", 0.2475, 0, 0.2507], ["Mo", "4c", 0.1058, 0.4968, 0.318], ["Mo", "4c", 0.1056, 0.9974, 0.8186], ["P", "2a", 0, 0.2067, 0], ["P", "2b", 0, 0.2889, 0.5], ["P", "4c", 0.1437, 0.8529, 0.4968], ["P", "4c", 0.1454, 0.64, 0.9983], ["O", "4c", 0.0416, 0.9127, 0.3217], ["O", "4c", 0.0475, 0.5766, 0.8246], ["O", "4c", 0.0614, 0.1894, 0.6719], ["O", "4c", 0.0631, 0.305, 0.174], ["O", "4c", 0.0834, 0.1078, 0.0003], ["O", "4c", 0.0828, 0.3891, 0.4982], ["O", "4c", 0.1459, 0.8828, 0.6662], ["O", "4c", 0.1481, 0.5986, 0.1674], ["O", "4c", 0.1523, 0.6756, 0.4867], ["O", "4c", 0.1523, 0.8171, 0.9948], ["O", "4c", 0.2372, 0.9266, 0.5029], ["O", "4c", 0.2436, 0.5718, 0.011]], "relaxed_in": "r²SCAN+U (U = 2.7 eV on Mo)", "starting_structure": "a measured one from the Crystallography Open Database"}, "values": {"conductivity_W_per_m_K": null}, "ground_state": {"method": "r²SCAN+U", "program": "dft", "energy_above_hull_meV_per_atom": 0, "magnetic_order": "antiferromagnetic"}, "notes_on_the_results": {"notes": ["Those differ slightly, which adds to the error of any difference between the runs, and can by itself fail a check.", "The conductivity isn't settled, since the fitted force constants miss the cubic forces by 25.8%, where the limit is 25%. That is a failure of the fit, which in a magnet or a metal can come of the electrons changing their state as the atoms move.", "Its phonons' widths are on average 10.2% of their frequencies, where we trust this perturbation theory only up to 8%. Without four-phonon scattering, whose calculated rates are unsure once they are so high, the mean width would be 6.0%. The solution itself came to 1.28 W/(m K), as a mean over directions. That and the figures below may be far off, and count as no values. In our tests, crystals that were too anharmonic mostly came out at 0.4 to 0.9 times their measured conductivities, but CuI at 4 times. The force constants were fitted to the forces in 66 randomly displaced supercells, with Born charges found by perturbation theory with PBEsol+U, on the crystal as relaxed in that, with a U of 4.38 eV on Mo.", "By direction, the solution came to 1.34 W/(m K) along a, 1.32 along b and 1.19 along c, and its principal values are 1.16, 1.32 and 1.35. The lowest lies 11° from the normal to a and b.", "The heat capacity is 2.69 MJ/(m³ K). In displacements as large as classical thermal motion's, the cubic forces are 20% of the harmonic ones. The strongest bonds set that figure, which says little of a loosely held atom. Over all the modes, most of which carry little heat, the phonons' widths are on average 10.2% of their frequencies, and would be 6.0% without four-phonon scattering. Four-phonon collisions make 37% of the scattering of those that carry the heat.", "Half of the heat is carried by phonons below 57 cm⁻¹, and nine tenths below 359, in a spectrum that reaches 1228 and whose widest gap runs from 684 to 924. Half is carried by free paths of over 1.7 nm, in modes that hold 0.51% of the heat capacity. Half is carried by phonons that are faster than 2.9 km/s, and half by those that live longer than 0.68 ps. These medians follow whichever modes still carry the heat, so more scattering can raise them.", "By frequency, in steps of 100 cm⁻¹ from zero, the shares of the heat are 65, 15, 6, 6, 2 and 1%, with 5% above 600. By branch, counted from the lowest at each wavevector, the first 6 carry 26, 26, 4, 1, 2 and 3%, and the other 102 together 38%.", "These are the 8 modes with the largest shares of the heat on this mesh of 150 wavevectors, each with its number of equivalent wavevectors, its frequency, speed and lifetime, and their joint share: branch 2 at q = (1/3, 0, 0), ×2, 33 cm⁻¹, 3.7 km/s, 5.8 ps, 5.0%; branch 2 at q = (0, 1/5, 0), ×2, 30 cm⁻¹, 3.6 km/s, 5.3 ps, 4.2%; branch 1 at q = (1/3, 0, −1/5), ×2, 30 cm⁻¹, 3.7 km/s, 4.8 ps, 4.0%; branch 1 at q = (0, 1/5, 0), ×2, 28 cm⁻¹, 3.5 km/s, 5.5 ps, 3.9%; branch 1 at q = (1/3, 0, 0), ×2, 30 cm⁻¹, 3.5 km/s, 4.8 ps, 3.8%; branch 2 at q = (1/3, 1/5, 0), ×4, 46 cm⁻¹, 3.6 km/s, 2.5 ps, 3.4%; branch 2 at q = (1/3, 1/5, −1/5), ×4, 44 cm⁻¹, 3.6 km/s, 2.3 ps, 3.2%; branch 1 at q = (0, 1/5, 1/5), ×4, 40 cm⁻¹, 3.4 km/s, 2.5 ps, 3.1%. The modes nearest Γ also stand for the longer waves that the mesh misses, so their shares, and those of the lowest frequencies, depend on the mesh. The four-phonon rates are sampled at random, so the lifetime and share of a mode that is scattered mostly that way can be far off.", "It would be 24% higher without four-phonon scattering, the same with one isotope of each element, and the same by relaxation times. Tunnelling between modes gives 74% of it, or 0.94 W/(m K), which is left out of the shares of the heat above. Our own correction for the longest sound waves, which phono3py's mesh samples poorly, gives 5% of the conductivity. In grains of 100 nm, whose walls scatter every phonon, it is 1.25 W/(m K), or 98% as much. That includes 0.94 W/(m K) of tunnelling, which was calculated again with the walls' scattering added to the modes' widths. Of the heat in those grains, tunnelling aside, half is carried below 62 cm⁻¹ and nine tenths below 367, and the lowest three branches carry 53%. With tunnelling, the conductivity within such a grain is 1.32 W/(m K) along a, 1.29 along b and 1.18 along c. Tunnelling isn't calculated again for the mean values without four-phonon scattering and with one isotope of each element, but is held at 0.94 W/(m K).", "By the fitted force constants, the lowest optical mode at Γ is 54 cm⁻¹, with 99% of its kinetic energy on O (12% on O11 and 12% on O10); and the lowest mode of the waves that double the cell, at q = (1, 0, 1/2), is 50 cm⁻¹, with 56% of its kinetic energy on O (13% on O7 and 10% on O6), 16% on Mo, 16% on P and 11% on Na. A mode can be low because its atoms are heavy, so these shares needn't show which atom is held most loosely.", "At 600 K its phonons are strongly damped. Heat then also shifts their frequencies, which is left out, and can change the value by a third or more.", "A separate calculation of its harmonic spectrum, by frozen waves, found no imaginary mode at its own wavevectors.", "The remaining notes are on the crystal's structure and ground state.", "The crystal's relaxation began in space group R-3c with 36 atoms in the primitive cell, and didn't keep that symmetry."]}, "run_times": {"this_property": ["Drawing of randomly displaced supercells: 21 s on 4 vCPUs (Intel Xeon).", "r²SCAN+U single point, 67 runs (spin-polarised): from 3.1 min (216 atoms, 2 k-points) to 56 min (360 atoms, 4 k-points) on 16 vCPUs (Intel Xeon), summing to 16 h.", "r²SCAN+U single point, 2 runs (360 atoms, 2×2×2 k-mesh, spin-polarised): 21 to 33 min each on 32 vCPUs (Intel Xeon).", "r²SCAN+U single point, with its SCF unconverged, 6 runs (spin-polarised): from 40 min (360 atoms, 2 k-points) to 5.4 h (360 atoms, 4 k-points) on 32 vCPUs, summing to 12 h.", "r²SCAN+U single point, out of memory, 2 runs (360 atoms, spin-polarised): 40 s (2 k-points) and 57 s (4 k-points) on 32 vCPUs (Intel Xeon).", "r²SCAN+U single point (216 atoms, 2 k-points, spin-polarised): 31 min on 16 vCPUs (Intel Xeon).", "r²SCAN+U single point, 2 runs (spin-polarised): 1.9 h (216 atoms, 4 k-points) and 11 h (360 atoms, 2 k-points) on 32 vCPUs (Intel Xeon).", "PBEsol+U single point, 2 runs (72 atoms, 12 k-points, spin-polarised): 19 to 52 s each on 16 vCPUs.", "PBEsol+U search for the lowest filling of the orbitals (72 atoms, 4 k-points, spin-polarised, light settings): 5.1 min on 16 vCPUs (Intel Xeon).", "PBEsol+U relaxation, 2 runs (72 atoms, spin-polarised): 87 s (36 k-points, 2 steps) and 3.7 min (12 k-points, 12 steps) on 16 vCPUs (Intel Xeon).", "PBEsol+U single point with band energies, 3 runs (72 atoms, 36 k-points, spin-polarised): from 1.9 min (bands at 15 k-points) to 3.0 min (bands at 50 k-points) on 16 vCPUs (Intel Xeon), summing to 6.9 min.", "PBEsol+U DFPT permittivity and Born charges with their ground state (72 atoms, 18 k-points, further k-points of its own for the field's response, spin-polarised): 8.4 min on 16 vCPUs (Intel Xeon).", "phono3py and FourPhonon, phonon Boltzmann transport with three-phonon scattering and randomly sampled four-phonon processes, after a fit of force constants to given forces (36 atoms, 150 three-phonon q-points): 37 min on 32 vCPUs (AMD EPYC).", "Together these used 1129 vCPU-hours."]}}